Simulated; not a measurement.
{"formula": "Mg30AlVO32", "space_group": "P4/mmm", "property": "Bader charges", "method": {"name": "r²SCAN+U (U = 1 eV on V), with Bader's analysis of the density", "program": "our DFT code", "known_error": "In our tests on over 100 crystals, our DFT code's and VASP's mean charges of an element differed by 0.01 e in the median, and by about 0.3 e at most, in perchlorates, where our DFT code's match a calculation with all the electrons."}, "notes": ["Sites are numbered by element in the order of the structure's list, and are given only where an element's atoms differ by 0.05 e or more.", "A Bader charge is not an oxidation state: in a salt it's usually smaller, and in an alloy it also counts how the atoms share the space.", "Our own script averages the atoms' charges, and gives any maximum of the density on a bond between two like atoms of a non-metal or metalloid to those atoms.", "Electrons between the atoms, as in an electride, count as an atom's unless the density has a maximum there.", "The remaining notes are on the crystal's structure and ground state.", "r²SCAN+U can choose the wrong magnetic order, or give one to a crystal that really has none."], "caution": "The crystal's structure or ground state is in some doubt; see the notes after the results.", "structure": {"cell": {"a": 8.444, "c": 8.444}, "sites": [["Mg", "1a", 0, 0, 0], ["Mg", "1c", 0.5, 0.5, 0], ["Mg", "2e", 0, 0.5, 0.5], ["Mg", "2f", 0, 0.5, 0], ["Mg", "4j", 0.2504, 0.2504, 0], ["Mg", "4k", 0.2504, 0.2504, 0.5], ["Mg", "8s", 0.2507, 0, 0.2492], ["Mg", "8t", 0.2499, 0.5, 0.2492], ["Al", "1b", 0, 0, 0.5], ["V", "1d", 0.5, 0.5, 0.5], ["O", "2g", 0, 0, 0.2651], ["O", "2h", 0.5, 0.5, 0.2459], ["O", "4i", 0, 0.5, 0.2519], ["O", "4l", 0.2475, 0, 0], ["O", "4m", 0.2342, 0, 0.5], ["O", "4n", 0.2489, 0.5, 0], ["O", "4o", 0.2434, 0.5, 0.5], ["O", "8r", 0.2496, 0.2496, 0.2506]], "relaxed_in": "r²SCAN+U (U = 1 eV on V)", "starting_structure": "a calculated one from the Materials Project"}, "values": {"mean_charges_e": {"Mg": 1.74, "Al": 2.56, "V": 1.43, "O": -1.75}, "charges_of_unlike_sites_e": {"O1": -1.77, "O2": -1.71, "O3": -1.76, "O4": -1.76, "O5": -1.77, "O6": -1.76, "O7": -1.72, "O8": -1.76}, "mean_basin_volumes_Å3": {"Mg": 4.5, "Al": 3.4, "V": 9.6, "O": 14.2}}, "ground_state": {"method": "r²SCAN+U", "program": "our DFT code", "energy_above_hull_meV_per_atom": 58, "magnetic_order": "ferromagnetic", "kind_of_order_is_decided_in_this_method": false}, "notes_on_the_results": {"notes": ["The remaining notes are on the crystal's structure and ground state.", "The lowest calculated mixture of competing phases rests on the fitted energy of V, with which that metal's compounds are usually off by 0.1 eV for each of its atoms, and seldom by over 0.3. Alloys and other metal-rich compounds of V are left out in r²SCAN+U, and one of them might lower the mixture.", "The magnetic order is undecided, since the lowest states are too close to rank with confidence.", "The ground state's Fermi level lies about 1.2 eV above a gap of about 2.5 eV, with 1 electron between them for every 64 atoms.", "The crystal comes out as a metal with its U, which suits insulators: a U favours moments, and an order of charges or orbitals that would open a gap can be missed."]}, "run_times": {"this_property": ["Our DFT code, r²SCAN+U single point with Bader charges (64 atoms, 288 k-points, spin-polarised): 4.3 min on 16 vCPUs (Intel Xeon)."]}}